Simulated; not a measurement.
{"material": "amorphous SiO₂/largely crystalline HfO₂ with an oxide layer of 50% Li and 50% Ta", "family": "dipole layers between amorphous silica and largely crystalline hafnia", "design": {"dopant": "Li", "codopant": "Ta", "share": 50}, "added_cations_1e14_per_cm2": {"Li": 3.63, "Ta": 3.63}, "method": "Learned potentials made this structure. NEP89 quenched the two films, and PET-MAD relaxed them, and then, with every mass set to 25 u, melted the middle of the stack at 5000 K, held it at 3200 K for 4.5 ps, cooled it to 1400 K in 9 ps and then to 100 K, and relaxed it. r²SCAN at 500 eV (PAW, Γ point, dipole correction) then relaxed it for up to 12 steps, towards 0.12 eV/Å. Atoms tagged 0 stayed where the potentials put them, and those tagged 2 moved as one body. The undoped stacks' and crystalline oxides' values were calculated beforehand in the DFT code, with the same PAW files. A threshold shift is the vacuum step of a blank, which is the same stack with a layer of HfO₂, less this stack's.", "check_against_measurements": "This method missed its check: for six elements, differences between mean shifts were 0.32 V off, where 0.25 was allowed and predicting no change gives 0.44. That supports a large change's direction, and not its size. The other quantities are unchecked. No measured shift was compared for Li.", "limits": "There is no silicon channel, gate metal or fixed charge, and the layer was put at the interface by hand. The potentials have no explicit long-range electrostatics. PET-MAD's energies favour large dipoles more than r²SCAN's do, so it probably exaggerates differences between layers. The slab's free faces can set its gap. The melt's height is fixed by an assumed volume for each oxide, which the added thickness mostly repeats.", "note": "This is one small glass. Its step scatters from glass to glass by 0.6 to 1.2 V, depending on the layer, so only the mean of many is a prediction. A state's shares are as the DFT code divides it among the atoms, and another division would give other shares.", "zero_of_the_shifts": "The blank only adds HfO₂ to HfO₂, which should shift nothing, yet its vacuum step lies 0.26 ± 0.05 V from that of the stack with no layer, for an unknown cause. So the zero of these shifts is unsure by about that much, and those from the blank were mostly more negative than the measured ones.", "threshold_shift_of_all_cells_V": {"mean": -0.584, "standard_error": 0.069, "cells": 128, "mean_from_the_stack_with_no_layer": -0.319}, "r2SCAN": {"vacuum_step_hafnia_less_silica_eV": -0.6, "slab_gap_eV": 3.665, "highest_filled_state_shares": {"O": 0.93, "Si": 0.0, "Hf": 0.04, "Ta": 0.01, "Li": 0.02}, "lowest_empty_state_shares": {"O": 0.35, "Si": 0.0, "Hf": 0.09, "Ta": 0.55, "Li": 0.01}, "threshold_shift_V": -0.167, "largest_force_left_eV_per_angstrom": 0.096, "dopants": {"Li": {"effective_coordination_number": 3.53, "oxygen_bond_angstrom": 2.042, "share_of_its_oxygens_on_Si": 0.43, "share_of_its_oxygens_on_Hf": 0.57}, "Ta": {"effective_coordination_number": 5.08, "oxygen_bond_angstrom": 1.949, "share_of_its_oxygens_on_Si": 0.18, "share_of_its_oxygens_on_Hf": 0.82}}, "Si_O_Si_bridges": 45, "oxygens_on_one_Si": 6, "O_O_bonds": 0}, "structure_from_the_learned_potentials": {"cell_angstrom": [10.5, 10.5, 29.0], "elements": "O Si Si O O Si Si O O Si O O O O O O Si Si O O O O O Si O O O O O Si O O Si Si Si O O O O O Si O Si O O Si O Si O O O O O O Si Si Si O Si O Si O O O O O Si Si Si O O O O O Hf O O O O O Hf O Hf O Hf O O O O Hf O O O O O Hf O Hf Hf O Hf O O Hf Hf O O O O Hf O O Hf O O Hf Hf O Hf Hf O Hf Hf O O O Hf O O O O Hf O Hf O O Hf Hf O O O O O O O Ta O O Ta Ta O O O O Ta Li Li O O O Li O Li O", "tags": "10001001011011011111001100001111101001110010110010011001110010110010011122221221212122121122222112222121121211221221121211111121211221122211111111111111111111111111", "positions_angstrom": [[0.24, 1.398, 10.348], [0.858, 0.258, 6.818], [0.683, 7.931, 6.47], [0.767, 7.976, 8.1], [7.906, 2.03, 12.992], [5.648, 7.048, 6.724], [1.409, 3.101, 6.883], [4.94, 5.56, 12.812], [6.904, 7.275, 5.672], [4.362, 2.679, 10.282], [1.828, 10.421, 12.702], [8.52, 2.298, 8.345], [4.58, 2.915, 11.86], [6.398, 0.032, 12.137], [2.857, 6.079, 8.189], [3.974, 9.692, 11.544], [1.225, 6.41, 11.845], [7.776, 0.422, 12.905], [10.124, 6.519, 11.406], [1.929, 8.898, 10.338], [10.346, 3.455, 6.624], [1.143, 9.414, 5.936], [5.665, 3.12, 14.37], [9.469, 0.424, 10.61], [4.306, 6.373, 6.068], [8.108, 4.556, 7.124], [7.948, 8.412, 7.756], [8.141, 2.042, 5.872], [9.162, 10.445, 12.146], [7.247, 2.338, 9.419], [8.867, 4.241, 11.799], [2.172, 5.963, 10.609], [5.672, 6.468, 11.673], [8.178, 8.204, 6.136], [5.57, 9.422, 11.31], [1.36, 10.481, 8.34], [1.685, 6.778, 5.942], [3.017, 1.689, 10.243], [6.193, 9.391, 9.763], [1.92, 7.734, 12.515], [8.206, 0.493, 6.426], [6.148, 6.028, 7.872], [8.804, 3.359, 13.193], [6.993, 0.261, 7.52], [1.324, 3.492, 11.054], [2.396, 9.2, 11.878], [1.627, 2.932, 8.47], [8.802, 3.104, 6.949], [9.895, 9.58, 9.786], [5.395, 8.51, 7.454], [6.852, 3.969, 9.375], [8.054, 1.253, 10.36], [4.755, 6.358, 10.307], [9.749, 0.4, 6.94], [2.838, 5.842, 6.595], [1.514, 2.311, 9.958], [8.727, 5.699, 11.053], [7.255, 6.144, 11.567], [6.639, 9.308, 8.189], [1.596, 1.596, 6.25], [1.222, 3.603, 12.661], [2.412, 4.269, 6.31], [5.745, 8.017, 12.066], [5.65, 1.892, 9.611], [9.667, 7.594, 5.946], [8.064, 9.692, 5.431], [3.432, 5.623, 9.659], [0.899, 9.18, 9.191], [7.376, 5.182, 8.441], [8.548, 5.81, 9.417], [10.404, 2.892, 13.316], [3.9, 4.061, 9.558], [4.814, 6.669, 21.758], [4.484, 8.419, 23.569], [3.335, 10.169, 23.143], [7.293, 4.919, 23.523], [3.552, 6.305, 17.587], [9.737, 8.422, 23.566], [7.335, 10.173, 21.563], [0.871, 8.528, 19.919], [0.672, 1.42, 22.036], [6.215, 1.388, 19.942], [5.928, 4.919, 22.044], [0.952, 4.905, 19.757], [3.338, 3.169, 23.14], [2.041, 4.925, 23.519], [8.438, 3.852, 17.498], [7.341, 6.663, 21.561], [6.079, 10.21, 18.079], [7.473, 10.18, 19.502], [4.811, 3.169, 21.75], [4.81, 10.172, 21.758], [10.063, 6.673, 21.753], [2.039, 1.42, 23.509], [9.736, 4.925, 23.569], [2.252, 10.193, 19.406], [6.357, 8.453, 20.013], [8.591, 6.67, 23.146], [5.926, 1.422, 22.048], [9.734, 1.415, 23.564], [8.59, 3.17, 23.151], [3.226, 2.883, 17.572], [2.086, 3.173, 21.557], [2.159, 3.049, 19.424], [7.067, 3.237, 15.989], [7.342, 3.17, 21.565], [3.48, 1.423, 19.731], [10.062, 3.174, 21.761], [5.94, 6.823, 18.093], [1.868, 3.289, 16.119], [10.056, 10.17, 21.748], [7.295, 8.419, 23.515], [10.098, 5.032, 18.052], [2.086, 10.167, 21.556], [2.09, 6.669, 21.556], [7.608, 3.261, 19.407], [7.468, 6.757, 19.468], [4.48, 1.424, 23.569], [4.344, 8.412, 17.313], [3.338, 6.668, 23.144], [0.775, 4.899, 16.341], [4.86, 1.388, 18.246], [2.396, 6.538, 19.376], [0.974, 1.324, 19.886], [8.737, 4.958, 19.715], [0.571, 3.013, 17.992], [0.677, 4.924, 22.042], [8.907, 6.854, 17.898], [2.043, 8.422, 23.513], [5.953, 3.156, 18.16], [3.478, 10.387, 17.691], [8.59, 10.169, 23.145], [7.292, 1.424, 23.524], [10.004, 1.28, 17.466], [0.662, 9.992, 17.834], [4.483, 4.915, 23.564], [0.676, 8.423, 22.038], [5.924, 8.421, 22.044], [5.914, 8.9, 15.98], [8.673, 1.475, 19.111], [6.2, 5.01, 19.812], [8.462, 1.516, 16.252], [5.934, 1.353, 16.224], [2.93, 8.334, 16.072], [3.35, 8.349, 19.258], [7.081, 10.316, 16.189], [0.926, 1.502, 15.861], [3.516, 4.754, 19.481], [5.057, 5.128, 18.076], [4.298, 3.93, 13.581], [8.834, 8.518, 19.805], [8.276, 4.023, 14.543], [0.845, 6.9, 18.046], [7.72, 10.246, 14.372], [10.089, 8.387, 18.409], [2.263, 6.502, 16.039], [0.776, 0.954, 13.889], [1.286, 5.203, 12.958], [8.611, 9.724, 17.514], [2.462, 2.818, 13.369], [3.19, 1.187, 12.287], [3.274, 4.413, 15.092], [2.118, 10.011, 16.312], [5.799, 4.801, 16.397]]}, "structure_after_r2SCAN": {"cell_angstrom": [10.5, 10.5, 29.0], "elements": "O Si Si O O Si Si O O Si O O O O O O Si Si O O O O O Si O O O O O Si O O Si Si Si O O O O O Si O Si O O Si O Si O O O O O O Si Si Si O Si O Si O O O O O Si Si Si O O O O O Hf O O O O O Hf O Hf O Hf O O O O Hf O O O O O Hf O Hf Hf O Hf O O Hf Hf O O O O Hf O O Hf O O Hf Hf O Hf Hf O Hf Hf O O O Hf O O O O Hf O Hf O O Hf Hf O O O O O O O Ta O O Ta Ta O O O O Ta Li Li O O O Li O Li O", "tags": "10001001011011011111001100001111101001110010110010011001110010110010011122221221212122121122222112222121121211221221121211111121211221122211111111111111111111111111", "positions_angstrom": [[0.271, 1.443, 10.318], [0.858, 0.258, 6.818], [0.683, 7.931, 6.47], [0.767, 7.976, 8.1], [8.005, 2.117, 12.857], [5.648, 7.048, 6.724], [1.409, 3.101, 6.883], [5.088, 5.584, 12.676], [6.904, 7.275, 5.672], [4.391, 2.674, 10.254], [1.914, 10.494, 12.678], [8.52, 2.298, 8.345], [4.591, 2.871, 11.839], [6.464, 0.075, 12.138], [2.857, 6.079, 8.189], [4.034, 9.711, 11.523], [1.298, 6.463, 11.822], [7.883, 0.502, 12.816], [10.22, 6.586, 11.313], [1.934, 8.937, 10.343], [10.346, 3.455, 6.624], [1.143, 9.414, 5.936], [5.911, 3.225, 14.268], [9.511, 0.454, 10.55], [4.306, 6.373, 6.068], [8.108, 4.556, 7.124], [7.948, 8.412, 7.756], [8.141, 2.042, 5.872], [9.247, 10.472, 12.075], [7.26, 2.343, 9.416], [9.009, 4.276, 11.65], [2.283, 5.994, 10.629], [5.792, 6.527, 11.571], [8.178, 8.204, 6.136], [5.633, 9.464, 11.31], [1.36, 10.481, 8.34], [1.685, 6.778, 5.942], [3.079, 1.655, 10.161], [6.23, 9.414, 9.76], [1.981, 7.784, 12.509], [8.206, 0.493, 6.426], [6.148, 6.028, 7.872], [8.95, 3.412, 13.049], [6.993, 0.261, 7.52], [1.524, 3.466, 11.078], [2.453, 9.249, 11.867], [1.627, 2.932, 8.47], [8.802, 3.104, 6.949], [9.895, 9.598, 9.737], [5.395, 8.51, 7.454], [6.852, 3.969, 9.375], [8.074, 1.246, 10.33], [4.846, 6.416, 10.221], [9.749, 0.4, 6.94], [2.838, 5.842, 6.595], [1.582, 2.302, 9.95], [8.837, 5.75, 10.96], [7.375, 6.214, 11.478], [6.639, 9.308, 8.189], [1.596, 1.596, 6.25], [1.349, 3.647, 12.668], [2.412, 4.269, 6.31], [5.832, 8.053, 12.038], [5.675, 1.892, 9.58], [9.667, 7.594, 5.946], [8.064, 9.692, 5.431], [3.505, 5.648, 9.642], [0.899, 9.18, 9.191], [7.376, 5.182, 8.441], [8.599, 5.82, 9.336], [10.519, 2.876, 13.204], [3.957, 4.079, 9.551], [5.301, 6.862, 21.597], [4.971, 8.612, 23.408], [3.822, 10.362, 22.982], [7.779, 5.112, 23.361], [3.976, 6.53, 17.434], [10.224, 8.615, 23.405], [7.822, 10.366, 21.402], [1.34, 8.675, 19.754], [1.158, 1.612, 21.875], [6.668, 1.593, 19.784], [6.415, 5.111, 21.883], [1.403, 5.094, 19.587], [3.825, 3.362, 22.979], [2.527, 5.118, 23.358], [8.815, 4.033, 17.337], [7.828, 6.856, 21.4], [6.489, 10.413, 17.967], [7.917, 10.371, 19.36], [5.298, 3.362, 21.588], [5.297, 10.365, 21.597], [10.549, 6.866, 21.592], [2.526, 1.612, 23.348], [10.223, 5.118, 23.408], [2.692, 10.39, 19.248], [6.819, 8.643, 19.844], [9.078, 6.862, 22.985], [6.413, 1.614, 21.886], [10.221, 1.608, 23.403], [9.076, 3.363, 22.99], [3.578, 3.009, 17.399], [2.573, 3.366, 21.395], [2.572, 3.239, 19.253], [7.378, 3.392, 15.878], [7.828, 3.363, 21.403], [3.91, 1.612, 19.593], [10.549, 3.366, 21.599], [6.397, 7.013, 17.929], [2.188, 3.424, 15.965], [10.542, 10.362, 21.587], [7.782, 8.612, 23.353], [10.5, 5.206, 17.892], [2.573, 10.359, 21.394], [2.577, 6.862, 21.395], [8.03, 3.446, 19.248], [7.915, 6.947, 19.307], [4.967, 1.617, 23.407], [4.691, 8.601, 17.122], [3.825, 6.861, 22.983], [1.108, 5.045, 16.159], [5.264, 1.586, 18.11], [2.825, 6.737, 19.217], [1.413, 1.511, 19.724], [9.181, 5.127, 19.561], [0.949, 3.183, 17.837], [1.164, 5.116, 21.88], [9.34, 7.035, 17.747], [2.53, 8.614, 23.352], [6.343, 3.359, 18.006], [3.883, 10.583, 17.526], [9.076, 10.362, 22.984], [7.779, 1.616, 23.362], [10.375, 1.439, 17.318], [1.064, 10.174, 17.704], [4.969, 5.108, 23.402], [1.162, 8.616, 21.877], [6.411, 8.614, 21.883], [6.252, 9.08, 15.852], [9.107, 1.666, 18.978], [6.646, 5.206, 19.647], [8.8, 1.677, 16.126], [6.271, 1.524, 16.105], [3.259, 8.541, 15.91], [3.788, 8.548, 19.098], [7.432, 10.484, 16.114], [1.248, 1.614, 15.732], [3.955, 4.933, 19.284], [5.488, 5.347, 17.92], [4.506, 4.001, 13.526], [9.3, 8.7, 19.663], [8.5, 4.152, 14.378], [1.286, 7.074, 17.862], [7.978, 10.375, 14.284], [10.537, 8.555, 18.265], [2.581, 6.7, 15.942], [0.865, 1.029, 13.862], [1.317, 5.249, 12.921], [9.012, 9.901, 17.376], [2.567, 2.954, 13.512], [3.317, 1.222, 12.32], [3.601, 4.625, 15.032], [2.488, 10.245, 16.149], [6.169, 5.0, 16.221]]}, "run_times": ["melt and quench of 2 cells with the learned potential PET-MAD, 64 runs (164 atoms): 1,994 to 6,087 s each on 4 vCPUs (AMD EPYC, Intel Xeon).", "r²SCAN relaxation, 128 runs (164 atoms): 133 to 857 s each on 16 vCPUs (AMD EPYC, Intel Xeon).", "HSE06 single point, 4 runs (164 atoms): 592 to 781 s each on 16 vCPUs (AMD EPYC, Intel Xeon)."]}